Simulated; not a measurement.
{"formula": "Ba8Ag2Al", "space_group": "Cm", "property": "magnetic ground state among collinear orders", "method": {"name": "r²SCAN", "program": "dft", "known_error": "On metals with no moment on V to Ni or in an f shell in our tests, it told rightly whether a magnet has a net moment or is an antiferromagnet in 4 of 7, gave moments to 7 of 18 that have no magnetic order, and made weak magnets' moments several times too large. Its competing phases and elements may have used any of our builds. Put on one zero, their energies agreed within 0.13 meV per atom in nine of ten, but about one magnetic run in fifty ended in another state."}, "notes": ["The moments are spins alone, and a site's is that within a sphere whose radius is about 0.4 of its atom's shortest bond.", "A label such as Ba1 counts that element's sites, in the structure's order.", "The polarisation is averaged over about 0.1 eV.", "r²SCAN can give a metal moments that are too large, or that the real one lacks, and can choose the wrong order."], "caution": "Some of these results are doubtful; see the notes after them.", "values": {"magnetic_order": "ferromagnetic", "kind_of_order_is_decided_in_this_method": false, "net_moment_μB_per_formula_unit": 0.52, "magnetisation_T": 0.011, "site_moments_μB": {"Ba1": -0.04, "Ba2": 0.07, "Al": -0.13}, "spin_polarisation_at_fermi_level_percent": 19, "list_of_orders": [{"order": "parallel spins", "energy_meV_per_magnetic_atom": 0}, {"order": "no moments", "energy_meV_per_magnetic_atom": 86}]}, "structure": {"cell": {"a": 10.134, "b": 14.842, "c": 7.73, "beta": 107.57}, "sites": [["Ba", "2a", 0, 0, 0], ["Ba", "2a", 0.2978, 0, 0.6074], ["Ba", "4b", 0.1339, 0.2947, 0.7797], ["Ba", "4b", 0.35, 0.3684, 0.3948], ["Ba", "4b", 0.4318, 0.1403, 0.1618], ["Ag", "4b", 0.1523, 0.1819, 0.3166], ["Al", "2a", 0.6503, 0, 0.0201]], "relaxed_in": "r²SCAN", "starting_structure": "a calculated one from the Alexandria database"}, "ground_state": {"method": "r²SCAN", "program": "dft", "energy_above_hull_meV_per_atom": 84}, "notes_on_the_results": {"notes": ["By their coarse meshes of k-points, the list's energies can be several meV off.", "The magnetic order is undecided, since no order with opposed spins was tried. The values are for parallel spins.", "This is the lowest state found from two collinear starts. The list's distances and energies, per magnetic atom, are from rougher runs with fewer k-points, on the structure relaxed from parallel spins. With the two compared states relaxed and with the full k-points, the best other state lies 76 meV per magnetic atom higher. The atoms that count as magnetic here are 1/8 of the Ba and all of the Al."]}}